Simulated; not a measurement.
{"formula": "CaB4O7", "space_group": "Pmn2_1", "property": "band gap's change with temperature", "method": {"name": "the non-adiabatic theory of Allen, Heine and Cardona, with r²SCAN's electrons and harmonic phonons from displaced atoms in a supercell, and a learned potential's thermal expansion", "program": "VASP 6.6.1, with our DFT code for the Born charges, the electronic permittivity and the expansion's effect on the gap; UPET 0.3.1 for the learned potentials; phonopy 4.13.0 to test the phonons; and our own scripts for the force constants, the longest polar waves, Fröhlich's estimate and the expansion", "known_error": "In our tests on tetrahedral group IV, III–V and II–VI semiconductors, 12 slopes near 300 K were typically 12% off measurement, mostly too gentle, and 15 zero-point shifts 40% off (most against the values in Miglio et al., arXiv:2011.12765), mostly too large in size, but other crystals may err far more: in LiH the method missed nearly all of the gap's measured fall from 0 to 300 K."}, "notes": ["Each shift, and each change of the cell, is from the static crystal, whose atoms are at rest. A band edge's shift is positive upward in energy. The edges' wave vectors are the ground state's, and a real or warm crystal may order its valleys otherwise. Excitons, spin–orbit coupling and the phonons' anharmonicity are left out.", "The thermal expansion is by the quasi-harmonic approximation to first order, in the learned potential PET-OMAD, on a structure that the potential relaxed and DFT didn't. Its strains are put on the cell that is given, and DFT gives their effect on the gap.", "Such potentials' expansions are typically 10 to 20% off measurement, and sometimes far more, and they often err on which axis expands more.", "The phonons were calculated in one supercell, of 96 atoms and with one wave vector for its electrons, and interpolated to a mesh of 8×20×20, with a correction for longer polar waves.", "A broadening of the levels by 20 meV leaves the polar phonons' part of the slope unsure by about 20%, and usually too steep.", "The interpolation has the atoms' dipoles but not their quadrupoles, which overstates the piezoelectric coupling to sound, and can steepen the gap's fall by a few hundredths of a meV/K.", "Fröhlich's binding, αħω, is what the field of the polar phonons alone would give a carrier at its band edge, and is only for comparison. Its mass is the square of the mean of √m over directions and over the edge's bands, a polar phonon's energy from the edge.", "A band edge's k is in the reciprocal vectors of the cell that is given.", "The gap at 300 K is the ground state's gap plus the shift, so it has that gap's error.", "The remaining notes are on the crystal's structure and ground state.", "A real form can lie above another if it is made at high pressure or temperature. DFT can also misrank two forms, as r²SCAN puts rutile above anatase, and hcp Co above bcc.", "The gap in r²SCAN is typically 20 to 30% too narrow, by our tests."], "caution": "Some of these results are doubtful; see the notes after them.", "values": {"slope_at_300_K_meV_per_K": -0.85, "zero_point_shift_meV": -919, "shift_at_300_K_meV": -1067, "change_from_0_to_300_K_meV": -148, "band_gap_at_300_K_in_r²SCAN_eV": 6.04, "by_vibrations_at_a_fixed_lattice": {"slope_at_300_K_meV_per_K": -0.72, "zero_point_shift_meV": -860, "shift_at_300_K_meV": -983}, "by_thermal_expansion": {"slope_at_300_K_meV_per_K": -0.13, "zero_point_shift_meV": -60, "shift_at_300_K_meV": -83}, "valence_edge_at_a_fixed_lattice": {"at": "the zone-boundary point k = (0.5, 0.5, 0.5)", "slope_at_300_K_meV_per_K": 0.47, "zero_point_shift_meV": 536, "shift_at_300_K_meV": 618}, "conduction_edge_at_a_fixed_lattice": {"at": "Γ", "slope_at_300_K_meV_per_K": -0.25, "zero_point_shift_meV": -324, "shift_at_300_K_meV": -365}, "frohlich_coupling": {"hole": 7.4, "electron": 5.1}, "frohlich_binding_meV": {"hole": 568, "electron": 394}, "frohlich_mass_m_e": {"hole": 4.5, "electron": 2.1}, "mean_electronic_permittivity": 3.0, "mean_static_permittivity": 11.2, "mean_polar_phonon_meV": 77, "mean_phonon_meV": 81, "rms_displacement_along_one_axis_pm": {"B": {"0 K": 4.8, "300 K": 5.8}, "O": {"0 K": 4.8, "300 K": 6.4}, "Ca": {"0 K": 5.3, "300 K": 9.3}}, "volume_change_in_a_learned_potential_percent": {"0 K": 1.39, "300 K": 1.98}, "axes_change_at_300_K_in_a_learned_potential_percent": {"a": 0.64, "b": 0.58, "c": 0.75}}, "structure": {"cell": {"a": 10.583, "b": 4.367, "c": 4.192}, "sites": [["Ca", "2a", 0, 0.1955, 0], ["B", "4b", 0.1206, 0.6731, 0.4933], ["B", "4b", 0.2493, 0.8218, 0.0164], ["O", "2a", 0, 0.7831, 0.6033], ["O", "4b", 0.1336, 0.7229, 0.1529], ["O", "4b", 0.1378, 0.3522, 0.5704], ["O", "4b", 0.2251, 0.8629, 0.6571]], "relaxed_in": "r²SCAN", "starting_structure": "a calculated one from the Materials Project"}, "ground_state": {"method": "r²SCAN", "program": "our DFT code", "energy_above_hull_meV_per_atom": 6, "band_gap_eV": 7.11, "magnetic_order": "none"}, "notes_on_the_results": {"notes": ["A second learned potential, PET-MAD, gives its own expansion, likewise of a structure that it relaxed, which moves the gap by −52 meV at 0 K and −64 meV at 300 K, with a slope of −0.077 meV/K.", "Halving that mesh moves the shifts at 0 and 300 K by 6 and 7 meV, and the slope by 0.01 meV/K.", "A hole couples so strongly that it may well trap itself, which this theory leaves out.", "In VASP's runs for the vibrations, the gap between the wave vectors of the ground state's edges is 7.13 eV before any shift.", "The remaining notes are on the crystal's structure and ground state.", "The crystal lies 6 meV per atom above another structure of this formula, one from the Materials Project in space group P2_1/c."]}, "run_times": {"this_property": ["Our DFT code, r²SCAN single point, 8 runs (24 atoms): from 12 s (60 k-points) to 28 s (196 k-points) on 4 vCPUs, summing to 3.3 min.", "Our DFT code, r²SCAN DFPT permittivity and Born charges with their ground state (24 atoms, 60 k-points, further k-points of its own for the field's response): 16 s on 16 vCPUs (AMD EPYC).", "The learned potential PET-OMAD, relaxation, and quasi-harmonic phonons in supercells (24-atom unit cell): 6.3 min on 4 vCPUs (Intel Xeon).", "Our DFT code, r²SCAN single point with band energies, 7 runs (24 atoms, 60 k-points, bands at 48 k-points): 9 to 12 s each on 16 vCPUs (AMD EPYC), summing to 75 s.", "The learned potential PET-MAD, relaxation, and quasi-harmonic phonons in supercells (24-atom unit cell): 9.9 min on 4 vCPUs (AMD EPYC)."]}}